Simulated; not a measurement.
{"formula": "Mn2Ru3Ga", "space_group": "Cmmm", "property": "magnetic moments under pressure", "method": {"name": "r²SCAN, from cells of slightly less and more volume with the shape and atoms relaxed, at 0 K", "program": "dft", "known_error": "In our tests of r²SCAN on three strongly magnetic metals, the net moment's fall with pressure was within 12% of the measured one in two of them, but three times too small in YFe₂, and in 29 crystals whose d ln m/d ln V was 1 or more, another meta-GGA found no magnetic order in half, and typically differed by a factor of two in the rest."}, "notes": ["r²SCAN can give V, Cr or Mn moments that are too large, or that the real metal lacks, and may then make it far too soft. In one test, on ten metals in which a third or more of the atoms were of those elements and had at least 1 μB, three bulk moduli were 24 to 43% below the measured ones, and the rest within 18%.", "The remaining notes are on the crystal's structure and ground state.", "r²SCAN can give a metal moments that are too large, or that the real one lacks, and can choose the wrong order.", "r²SCAN's large moments on Mn made several metals' volumes over 5% too large in our tests."], "values": {"log_moment_slope_with_log_volume": 0.98, "hydrostatic_bulk_modulus_GPa": 213}, "structure": {"cell": {"a": 4.21, "b": 12.629, "c": 3.019}, "sites": [["Mn", "4i", 0, 0.3319, 0], ["Ru", "2c", 0.5, 0, 0.5], ["Ru", "4j", 0, 0.1673, 0.5], ["Ga", "2a", 0, 0, 0]], "relaxed_in": "r²SCAN", "starting_structure": "a calculated one from the Alexandria database"}, "ground_state": {"method": "r²SCAN", "program": "dft", "energy_above_hull_meV_per_atom": 31, "magnetic_order": "antiferromagnetic"}, "notes_on_the_results": {"notes": ["With 2% less and more volume (steps of 0.02 in ln V), and the shape and atoms relaxed, in the same magnetic order, the pressure changes by +4.48 and −4.05 GPa, which is a bulk modulus of 213 GPa. Each 1% of volume changes a by 0.33%, b by 0.34% and c by 0.33%.", "The integral of the spin density's size, which is 1.34 μB per atom, changes by −1.96% when squeezed and by +1.98% when stretched, so d ln m/d ln V is 0.98."]}, "run_times": {"this_property": ["r²SCAN relaxation in a fixed cell, 8 runs (12 atoms, 540 k-points, spin-polarised): from 13 s (2 steps) to 34 s (1 step) on 16 vCPUs, summing to 3.4 min."]}}